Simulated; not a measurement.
{"formula": "SrNi2Sb2", "space_group": "I4/mmm", "property": "Bader charges", "method": {"name": "r²SCAN, with Bader's analysis of the density", "program": "our DFT code", "known_error": "In our tests on over 100 crystals, our DFT code's and VASP's mean charges of an element differed by 0.01 e in the median, and by about 0.3 e at most, in perchlorates, where our DFT code's match a calculation with all the electrons."}, "notes": ["A Bader charge is not an oxidation state: in a salt it's usually smaller, and in an alloy it also counts how the atoms share the space.", "Our own script averages the atoms' charges, and gives any maximum of the density on a bond between two like atoms of a non-metal or metalloid to those atoms.", "Electrons between the atoms, as in an electride, count as an atom's unless the density has a maximum there.", "The values leave out spin–orbit coupling."], "caution": "The crystal's structure or ground state is in some doubt; see the notes after the results.", "values": {"mean_charges_e": {"Sr": 1.4, "Ni": -0.27, "Sb": -0.43}, "mean_basin_volumes_Å3": {"Sr": 19.1, "Ni": 15.9, "Sb": 27.7}}, "structure": {"cell": {"a": 4.434, "c": 10.82}, "sites": [["Sr", "2a", 0, 0, 0], ["Ni", "4d", 0, 0.5, 0.25], ["Sb", "4e", 0, 0, 0.359]], "relaxed_in": "r²SCAN", "starting_structure": "a calculated one from the Materials Project"}, "ground_state": {"method": "r²SCAN", "program": "our DFT code", "energy_above_hull_meV_per_atom": 7, "magnetic_order": "none"}, "notes_on_the_results": {"notes": ["The remaining notes are on the crystal's structure and ground state.", "Another structure of this formula, one built by analogy with a form of SrPd₂Sb₂, in space group P4/nmm, lies 6 meV per atom below the crystal."]}, "run_times": {"this_property": ["Our DFT code, r²SCAN single point with Bader charges (5 atoms, 864 k-points): 9 s on 4 vCPUs (AMD EPYC)."]}}